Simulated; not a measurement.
{"formula": "La2MgAlTe5", "space_group": "Cmc2_1", "property": "plasma frequency and Fermi velocity", "method": {"name": "r²SCAN+rVV10", "program": "The DFT code and BoltzTraP2 26.3.1", "known_error": "In our tests on 28 metals, its plasma frequencies missed the measured ones by 13% in the median and were mostly too high, most of all in the magnets Fe and FeSn, at 1.7 and 2.6 times the measured."}, "notes": ["BoltzTraP2 interpolated the bands from 204 irreducible k-points. The sums over the Fermi surface are at 300 K, without spin–orbit coupling. The plasma frequency is Drude's, unscreened. All electrons are taken to have one mean free path λ, which isn't calculated. Correlations that make electrons heavier are left out."], "values": {"plasma_frequency_eV": 1.88, "rms_fermi_velocity_1e5_m_per_s": 4.11, "resistivity_times_mean_free_path_1e-16_ohm_m2": 58.8, "lowest_plasma_frequency_eV": 0.54, "highest_plasma_frequency_eV": 3.08, "resistivity_times_mean_free_path_along_best_axis_1e-16_ohm_m2": 22.4, "resistivity_times_mean_free_path_along_worst_axis_1e-16_ohm_m2": 564}, "structure": {"cell": {"a": 4.344, "b": 19.307, "c": 13.036}, "sites": [["La", "4a", 0, 0.1165, 0], ["La", "4a", 0, 0.1292, 0.3681], ["Mg", "4a", 0, 0.208, 0.6583], ["Al", "4a", 0, 0.434, 0.2301], ["Te", "4a", 0, 0.0463, 0.6205], ["Te", "4a", 0, 0.2876, 0.0101], ["Te", "4a", 0, 0.3118, 0.3184], ["Te", "4a", 0, 0.3561, 0.6805], ["Te", "4a", 0, 0.5013, 0.4015]], "relaxed_in": "r²SCAN+rVV10", "starting_structure": "a calculated one from the Alexandria database"}, "ground_state": {"method": "r²SCAN+rVV10", "program": "dft", "energy_above_hull_meV_per_atom": 93, "magnetic_order": "none"}, "notes_on_the_results": {"notes": ["The plasma frequency is 3.08 eV along a, 0.94 along c and 0.54 along b, with a root mean square of 1.88. On their own k-mesh, these sums have 0.24 states per eV and atom at the Fermi level.", "The resistivity times λ is 22.4 × 10⁻¹⁶ Ω m² along a, 223 along c and 564 along b, with a harmonic mean of 58.8."]}, "run_times": {"this_property": ["r²SCAN+rVV10 single point with band energies, 5 runs (18 atoms, 80 k-points): from 20 s (bands at 34 k-points) to 3.7 min (bands at 320 k-points) on 16 vCPUs, summing to 9.9 min.", "BoltzTraP2, band interpolation and Boltzmann transport, 3 runs (18 atoms, 7 bands): from 2 s (204 irreducible k-points) to 4 s (88 irreducible k-points) on 4 vCPUs, summing to 10 s.", "Together these used 2.6 vCPU-hours."]}}